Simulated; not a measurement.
{"material": "amorphous Si₄₀Al₃₁Hf₂₉ oxynitride with 50% N", "nominal_atomic_percent": {"Al": 12.52, "Hf": 11.71, "N": 29.81, "O": 29.81, "Si": 16.16}, "how_its_cells_were_made": "The learned potential PET-MAD-S 1.6 cooled 6 melts of about 101 atoms (starting temperature 4200 to 4400 K) at 91 to 98 K/ps, with its pressure corrected to DFT's, to 45% of their starting temperature, and then to 300 K in a few ps. VASP, in r²SCAN+rVV10 without spin, then relaxed each glass's atoms and volume at 0 K. Springs kept the hot anions from pairing. So fast a quench leaves more disorder than a real glass has, and the composition may really crystallise or unmix.", "cell": "Number 6 of 6. One cell's values scatter about the glass's.", "atoms_in_the_cell": {"Al": 13, "Hf": 11, "N": 29, "O": 30, "Si": 16}, "structure": {"method": "A learned potential's quench, last relaxed in r²SCAN+rVV10 by our DFT code.", "cubic_cell_side_angstrom": 10.648, "positions_angstrom": {"Al": [[2.45, 2.49, 9.73], [5.5, 5.34, 2.19], [8.59, 5.22, 7.43], [8.38, 5.14, 4.11], [4.71, 1.03, 6.13], [9.06, 8.07, 4.55], [8.05, 1.89, 4.6], [5.51, 8.48, 1.15], [0.37, 5.96, 2.46], [9.51, 6.22, 10.0], [1.7, 2.47, 1.94], [6.56, 8.99, 9.08], [9.99, 10.29, 6.22]], "Hf": [[6.31, 5.76, 9.58], [0.91, 4.11, 7.85], [7.8, 1.81, 7.52], [9.46, 3.3, 9.99], [6.86, 9.63, 6.08], [0.78, 3.27, 4.45], [1.65, 10.01, 9.25], [3.36, 5.79, 6.07], [7.17, 1.54, 1.34], [0.66, 10.38, 3.18], [3.0, 9.42, 5.61]], "N": [[5.34, 4.79, 0.43], [8.59, 0.78, 6.02], [9.88, 6.37, 4.06], [8.37, 9.47, 8.89], [8.2, 10.54, 0.88], [2.0, 6.1, 7.74], [0.41, 4.13, 2.34], [0.15, 1.71, 2.9], [6.97, 8.66, 2.24], [9.5, 9.37, 3.32], [9.08, 3.4, 4.06], [7.44, 0.79, 3.25], [5.35, 1.92, 0.31], [8.69, 2.85, 1.2], [2.83, 3.87, 8.56], [4.83, 7.18, 2.52], [8.43, 6.73, 8.51], [1.96, 6.9, 2.32], [0.9, 10.57, 5.18], [4.4, 9.91, 0.99], [2.79, 9.34, 3.33], [3.04, 0.75, 6.53], [2.43, 8.89, 7.57], [9.04, 8.7, 6.32], [2.87, 3.15, 0.74], [1.63, 5.01, 5.12], [7.01, 5.79, 3.1], [3.44, 7.36, 4.93], [3.06, 0.76, 9.62]], "O": [[6.25, 8.48, 7.44], [0.8, 7.55, 5.91], [2.09, 0.63, 1.81], [10.2, 5.35, 6.62], [0.41, 0.27, 7.61], [0.86, 2.52, 6.37], [7.07, 2.94, 5.86], [10.59, 10.51, 10.24], [2.58, 6.09, 10.41], [4.86, 3.59, 2.62], [9.03, 3.5, 7.92], [4.36, 1.01, 2.97], [2.56, 2.74, 3.61], [6.71, 4.52, 7.87], [10.6, 4.99, 9.38], [7.17, 8.01, 4.69], [5.73, 10.41, 9.48], [4.77, 2.41, 5.08], [4.98, 10.02, 5.36], [4.56, 6.0, 8.49], [8.52, 1.45, 9.44], [7.74, 5.37, 5.8], [6.11, 7.71, 10.27], [1.87, 8.59, 10.65], [10.65, 6.7, 0.73], [0.66, 2.6, 9.42], [6.14, 0.8, 7.12], [8.22, 5.03, 10.36], [5.08, 4.9, 5.67], [0.04, 8.02, 8.44]], "Si": [[6.46, 4.41, 6.25], [4.52, 3.32, 0.8], [6.51, 7.42, 3.27], [9.73, 3.01, 2.48], [8.09, 9.92, 2.49], [4.58, 0.46, 10.36], [1.36, 7.64, 7.49], [0.32, 6.09, 5.38], [4.17, 2.45, 3.63], [3.47, 10.48, 2.24], [9.07, 8.21, 7.97], [1.7, 7.14, 0.64], [1.43, 0.96, 6.48], [3.09, 5.51, 8.98], [3.24, 7.62, 3.24], [9.0, 10.56, 10.05]]}}, "density": {"method": "The volume that VASP's r²SCAN+rVV10 gave after the learned potential's quench.", "known_error": "It was 4% from the measured density (root mean square) in 45 oxide glasses and dense films.", "g_per_cm3": 5.02}, "thermal_conductivity": {"method": "Calculated by the harmonic theory of Allen and Feldman, in r²SCAN+rVV10 without spin, by our plane-wave PAW DFT code. That relaxed the cell's atoms again at its volume, to 0.003 eV/Å, and found its force constants by perturbation theory, at 500 eV and Γ. They were interpolated to 4×4×4 wavevectors, with the long-ranged forces of the Born charges. A mode's diffusivity sums its couplings to the others by the heat flux, and we gave that sum's delta function a Gaussian's standard deviation of 1.5 meV, which is four spacings of the lower half of the modes. The modes have Bose–Einstein statistics, and the structure is frozen at every temperature. Anharmonicity, the long free paths of sound waves, any electrons' heat and a film's interfaces are left out.", "known_error": "It usually reads low, and it failed its check on films. For about 55 bulk oxide glasses at room temperature, it gave a median 0.8 of the measured value, and 0.65 to 1.1 for eight in ten. About a quarter of those were measured as diffusivities, which we multiplied by our own heat capacities. For 19 oxide and nitride films the median was 0.8 too, but that range was 0.5 to 1.6, and it predicted the changes between one laboratory's films no better than assuming none. In–Zn and In–Ga–Zn oxides read 0.45 to 0.75, and no oxide of Hf or Zr could be checked. Other temperatures are nearly unchecked, and the cold values can be much lower still, as Si₃N₄'s was at 100 K.", "at_300_k_w_per_m_k": 0.779, "along_x_y_and_z_at_300_k_w_per_m_k": [0.802, 0.789, 0.744], "by_temperature_w_per_m_k": {"100 K": 0.317, "150 K": 0.481, "200 K": 0.609, "250 K": 0.705, "300 K": 0.779, "400 K": 0.877, "500 K": 0.936, "600 K": 0.973}}, "dielectric_response": {"method": "Perturbation theory in r²SCAN+rVV10 by our DFT code, on a shifted 2×2×2 mesh, with the ions' part from the harmonic modes at Γ. One soft mode can dominate that part in a cell.", "known_error": "These weren't themselves checked against measurements. In 356 oxide cells both constants were a median 2% above those of a method in VASP, whose static constant erred by about 25% against measured oxides. That one was 1.6 to 1.8 times too high for five of nine films with much La or Zr, and only 0.4 to 0.6 of the four highest measured constants, those of Nb₂O₅, SrTa₂O₆, LaLuO₃ and a bismuth borate.", "electronic_dielectric_constant": 3.92, "static_dielectric_constant": 10.4, "mean_born_charges_e": {"Al": 2.74, "Hf": 4.47, "N": -2.51, "O": -2.13, "Si": 3.24}}, "run_times": ["r²SCAN+rVV10 relaxation, perturbation theory with a field and Allen–Feldman sums in our DFT code (99 atoms): 410 s on 16 vCPUs (AMD EPYC)."]}